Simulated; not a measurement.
{"formula": "MoPd3Pt3", "space_group": "P6_3/m", "property": "Bader charges", "method": {"name": "r²SCAN, with Bader's analysis of the density", "program": "our DFT code", "known_error": "In our tests on over 100 crystals, our DFT code's and VASP's mean charges of an element differed by 0.01 e in the median, and by about 0.3 e at most, in perchlorates, where our DFT code's match a calculation with all the electrons."}, "notes": ["A Bader charge is not an oxidation state: in a salt it's usually smaller, and in an alloy it also counts how the atoms share the space.", "Our own script averages the atoms' charges, and gives any maximum of the density on a bond between two like atoms of a non-metal or metalloid to those atoms.", "Electrons between the atoms, as in an electride, count as an atom's unless the density has a maximum there.", "The values leave out spin–orbit coupling."], "structure": {"cell": {"a": 7.348, "c": 4.504}, "sites": [["Mo", "2c", "1/3", "2/3", 0.25], ["Pd", "6h", 0.0563, 0.2437, 0.25], ["Pt", "6h", 0.4784, 0.3827, 0.25]], "relaxed_in": "r²SCAN", "starting_structure": "a calculated one from the Open Quantum Materials Database"}, "values": {"mean_charges_e": {"Mo": 1.27, "Pd": -0.02, "Pt": -0.41}, "mean_basin_volumes_Å3": {"Mo": 12.4, "Pd": 14.5, "Pt": 16.5}}, "ground_state": {"method": "r²SCAN", "program": "our DFT code", "energy_above_hull_meV_per_atom": 0, "magnetic_order": "none"}, "run_times": {"this_property": ["Our DFT code, r²SCAN single point with Bader charges (14 atoms, 539 k-points): 12 s on 16 vCPUs (AMD EPYC)."]}}